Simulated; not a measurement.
{"subject": "Diffusion of one Ti adatom on Ag(111) under 3% of biaxial compression", "series": ["Adatoms on Ag(111) under 3% of biaxial compression, in which the adatom changes", "Ti adatoms on Ag(111), under strain, in which the biaxial strain changes"], "substrate": "The cell has Ag₆₄ and one adatom, in 11.19 × 11.19 Å at 60°, and is 22.6 Å high. It was cut from the fcc crystal (a = 4.077 Å in r²SCAN+rVV10), with close-packed rows along x, and its lowest 32 atoms are held. The clean slab was relaxed in each semilocal method, also from one random shake, which found nothing lower by over 0.02 eV. No other reconstruction was tried, whatever the real face does.", "method": {"r²SCAN+rVV10": "Plane-wave PAW in the DFT code, with a cutoff of 450 eV (the middle of a smooth one), 3 × 3 k-points centred on Γ, Gaussian smearing of 0.15 eV extrapolated to zero, and a dipole correction. Spin is collinear, with a free moment. Each site and saddle is converged to 0.03 eV/Å on DFT's own forces, and each saddle's DFT curvature along its path is negative or nearly zero, unless a doubt says otherwise. Forces had an SCF tolerance of 1e-6 eV an atom, which is looser than the default. Each energy had the default, and the program's search for lower electronic states.", "PBEsol": "Converged in the same way at its own lattice constant (-0.6%), with a cutoff of 420 eV. Its points began at r²SCAN+rVV10's, and it had no search of its own for other sites or paths.", "RPBE": "Converged in the same way at its own lattice constant (+3.3%), with a cutoff of 420 eV. r²SCAN+rVV10's points didn't give its barriers, so it had a search of its own, from those paths.", "search": "The learned potential PET-MAD-S v1.6.0 and then PET-OMat-S v1.0.0, corrected to this case's 15 r²SCAN+rVV10 points, proposed the structures. From 6 unlike places it found 2 sites and traced 1 path between sites, and 4 exchanges with one surface atom, of which DFT followed the lowest if it came within about 0.6 eV of the hops. Every energy here is DFT's, but which sites a saddle joins, and the stability of each point in other directions, rest on that corrected potential. An exchange that DFT didn't follow can still end far below the adatom's lowest site.", "left_out": "The energies have no zero-point or thermal part, and no spin–orbit coupling. The cell is neutral, and the surface has no defects but those named."}, "known_errors": ["No measurement on a strained, capped, alloyed or partly covered metal was compared. Against 87 measured barriers on flat faces, mostly of metals, r²SCAN+rVV10's median error is 26% (0.08 eV), more often too high than too low, which misses our mark of 20%. Between cases that share an adatom or a substrate and differ by over 0.1 eV, it has the right order in 169 of 186 pairs, with a mean error of 47% of the mean difference. The measurements have errors too, and those of different laboratories sometimes differ severalfold. On the 67 that all three have, the median errors are 25% in r²SCAN+rVV10, 26% in PBEsol and 19% in RPBE.", "Against 26 measured adsorption energies of metal atoms, nearly all on metals, r²SCAN+rVV10's median error is 26% (0.53 eV; always guessing the measured median gives 15%), and it binds too strongly in 21. That misses our mark of 10%.", "A harder search from other starts, begun on another potential, was made for 24 random cases of this sort. It changed none of 31 barriers by over 0.03 eV, and 2 more had a value in only one of the searches. Rearranged structures are only met by chance, and it met one over 0.1 eV below the usual search's lowest in 1 of those cases. In one its lowest site was 1.6 eV (20%) higher.", "In 15 random cases on flat metals, two more layers with a finer k-mesh and more vacuum changed barriers by a mean of 0.01 eV (2% of their mean size) and at most 0.03 eV, and adsorption energies by a mean of 0.04 eV (1% or less of their mean size) and at most 0.14 eV. In 1 case the larger cell gave no barrier. In one more the two cells' lowest sites were unlike structures, 2.8 eV apart.", "In 11 random cases on flat metals, a wider cell changed barriers by a mean of 0.01 eV (3% of their mean size) and at most 0.07 eV, and adsorption energies by a mean of 0.04 eV (1% of their mean size) and at most 0.11 eV. In one more the two cells' lowest sites were unlike structures, 1.1 eV apart."], "meanings": "An adsorption energy is from the clean slab and the free atom, and is negative where the atom binds. A barrier for hopping is the highest saddle on the lowest route that was found from the adatom's lowest site to a copy of it, less that site's energy. A structure counts as rearranged, and not as a site, if an atom of the slab has left its place, or if the adatom lies over 2 Å below where it would touch the slab from above (by covalent radii).", "energies_eV": {"barrier for hopping, in the easiest direction": {"r²SCAN+rVV10": 0.008, "PBEsol": 0.01, "RPBE": 0.002}, "adsorption energy": {"r²SCAN+rVV10": -2.429, "PBEsol": -2.978, "RPBE": -2.055}}, "agreement_between_methods": ["The barrier for hopping spans 0.008 eV among these 3 methods.", "The adsorption energy spans 0.923 eV among these 3 methods, or 37% of their mean size.", "They agree on the sign of each energy that more than one of them gives."], "rates_per_second": {"about": "At 25, 100, 250 and 400 °C, for crossing one copy of that saddle from the site that its barrier counts from, by transition-state theory with no tunnelling or recrossing. Every method takes r²SCAN+rVV10's prefactors, which treat the adatom alone, on a held slab, as a quantum harmonic oscillator. The prefactors haven't been checked against measurements, and an error of 0.1 eV in a barrier changes a rate 49-fold at 25 °C and 5.6-fold at 400 °C.", "hopping, in the easiest direction": {"prefactor": "1.5e12, 1.5e12, 1.5e12, 1.5e12 (from vibrations of 2.0, 2.1 and 5.2 THz at the site, and 2.9 and 5.1 THz across the saddle)", "note": "The barrier is under 3 kT from 25 °C in r²SCAN+rVV10, PBEsol and RPBE. The motion is then no longer by separate hops, and the rate is only a scale.", "r²SCAN+rVV10": "1.1e12, 1.2e12, 1.3e12, 1.3e12", "PBEsol": "1.0e12, 1.1e12, 1.2e12, 1.3e12", "RPBE": "1.4e12, 1.4e12, 1.4e12, 1.4e12", "fastest_over_slowest": "1.4, 1.3, 1.2, 1.1"}}, "routes_in_r²SCAN+rVV10": {"barrier for hopping, in the easiest direction": "Routes of this height span the whole plane. On the corrected potential one of them has 2 moves, of 1.6 and 1.6 Å, and advances by (-1.4, 2.4) Å."}, "sites_and_saddles_in_r²SCAN+rVV10": {"lowest site": {"place": "an fcc hollow (above no atom of the second layer)", "nearest_neighbours_A": "2 Ag at 2.73, 1 Ag at 2.74", "height_over_the_clean_slab's_outermost_atom_A": 2.12, "most_displaced_atom_of_the_slab": "Ag, by 0.07 Å", "adatom's_Bader_charge_e": 0.83, "adatom's_Hirshfeld_moment_muB": 2.46, "cell's_moment_muB": 3.13, "change_in_the_work_function_eV": -0.86, "atoms_around_the_adatom_A": "Ti 0.00 0.00 0.00; Ag 0.02 1.63 -2.19; Ag -1.40 -0.84 -2.18; Ag 1.45 -0.84 -2.17; Ag -2.76 1.59 -2.07; Ag 2.81 1.59 -2.07; Ag 0.02 -3.24 -2.07"}, "saddle of the hop": {"energy_over_the_lowest_site_eV": 0.008, "place": "a bridge", "nearest_neighbours_A": "2 Ag at 2.68, 1 Ag at 3.03, 1 Ag at 3.18", "height_over_the_clean_slab's_outermost_atom_A": 2.12, "most_displaced_atom_of_the_slab": "Ag, by 0.14 Å", "adatom's_Bader_charge_e": 0.83, "adatom's_Hirshfeld_moment_muB": 2.43, "cell's_moment_muB": 3.1, "change_in_the_work_function_eV": -0.88, "adatom's_rough_share_of_the_motion_along_the_path": 0.97, "atoms_around_the_adatom_A": "Ti 0.00 0.00 0.00; Ag -0.62 1.33 -2.25; Ag 0.84 -1.20 -2.24; Ag -1.96 -1.13 -2.02; Ag 2.16 1.24 -1.98; Ag -3.39 1.27 -2.09; Ag -0.60 -3.58 -2.09"}, "other site 1": {"energy_over_the_lowest_site_eV": -0.002, "place": "an hcp hollow (above an atom of the second layer)", "nearest_neighbours_A": "1 Ag at 2.72, 2 Ag at 2.74", "height_over_the_clean_slab's_outermost_atom_A": 2.13, "most_displaced_atom_of_the_slab": "Ag, by 0.07 Å", "adatom's_Bader_charge_e": 0.83, "adatom's_Hirshfeld_moment_muB": 2.46, "cell's_moment_muB": 3.11, "change_in_the_work_function_eV": -0.86, "atoms_around_the_adatom_A": "Ti 0.00 0.00 0.00; Ag -1.40 0.81 -2.19; Ag 0.03 -1.66 -2.18; Ag 1.45 0.81 -2.18; Ag -2.76 -1.62 -2.07; Ag 0.03 3.20 -2.07; Ag 2.82 -1.62 -2.08"}}, "in_the_other_searches": {"RPBE": {"lowest site": {"place": "a bridge", "nearest_neighbours_A": "2 Ag at 2.70, 1 Ag at 3.01, 1 Ag at 3.18", "size_of_the_adatom's_moment_muB": 2.29}, "saddle of the easiest hop": {"place": "0.2 Å from an hcp hollow (above an atom of the second layer)", "nearest_neighbours_A": "2 Ag at 2.72, 1 Ag at 2.82", "size_of_the_adatom's_moment_muB": 2.32}}}, "clean_surface": {"work_function_eV": {"r²SCAN+rVV10": 4.52, "PBEsol": 4.64, "RPBE": 4.24}, "top_layer's_d_band_centre_from_the_Fermi_level_eV": {"r²SCAN+rVV10": {"Ag": -4.57}}}, "free_atom": {"moment_muB": {"r²SCAN+rVV10": 4.0, "PBEsol": 4.0, "RPBE": 3.7}, "note": "Each is that method's lowest state, while the real atom has 2 unpaired electrons (by ASE's table)."}, "run_times": ["r²SCAN+rVV10 relaxation of a bulk metal in the DFT code (1 atoms): 8 s on 8 vCPUs (AMD EPYC).", "r²SCAN+rVV10 relaxation of a clean slab (64 atoms): 320 s on 16 vCPUs (AMD EPYC).", "search for sites and paths on the learned potential PET-MAD-S v1.6.0 (65 atoms): 167 s on 8 vCPUs (Intel Xeon).", "r²SCAN+rVV10 single points that steer the search in the DFT code, 5 runs (65 atoms): 13 to 40 s each on one H100.", "search for sites and paths on the learned potential PET-OMat-S v1.0.0, corrected to the DFT points so far, 6 runs (65 atoms): 73 to 327 s each on 8 vCPUs (AMD EPYC, Intel Xeon).", "r²SCAN+rVV10 points that settle a minimum, and its search for lower states, in the DFT code, 2 runs (65 atoms): 52 to 57 s each on one H100.", "r²SCAN+rVV10 points that settle a saddle, and its search for lower states, in the DFT code (65 atoms): 109 s on one H100.", "r²SCAN+rVV10 single point of a clean slab, with the search for lower states, in the DFT code (64 atoms): 484 s on 16 vCPUs (AMD EPYC).", "r²SCAN+rVV10 states of a free atom in the DFT code (1 atoms): 146 s on 8 vCPUs (AMD EPYC).", "r²SCAN+rVV10 single points for the adatom's vibrations in the DFT code, 2 runs (65 atoms): 54 to 69 s each on one H100.", "PBEsol relaxation of a bulk metal in the DFT code (1 atoms): 8 s on 8 vCPUs (AMD EPYC).", "PBEsol relaxation of a clean slab, 2 runs (64 atoms): 29 to 242 s each on 16 vCPUs (AMD EPYC, Intel Xeon).", "PBEsol single point of a clean slab, with the search for lower states, in the DFT code (64 atoms): 573 s on 16 vCPUs (Intel Xeon).", "PBEsol states of a free atom in the DFT code (1 atoms): 24 s on 8 vCPUs (AMD EPYC).", "PBEsol points that settle a saddle, and its search for lower states, in the DFT code (65 atoms): 41 s on one H100.", "PBEsol points that settle a minimum, and its search for lower states, in the DFT code (65 atoms): 28 s on one H100.", "RPBE relaxation of a bulk metal in the DFT code (1 atoms): 8 s on 8 vCPUs (AMD EPYC).", "RPBE relaxation of a clean slab, 2 runs (64 atoms): 37 to 377 s each on 16 vCPUs (AMD EPYC 9755, Intel Xeon).", "RPBE single point of a clean slab, with the search for lower states, in the DFT code (64 atoms): 329 s on 16 vCPUs (AMD EPYC).", "RPBE states of a free atom in the DFT code (1 atoms): 65 s on 8 vCPUs (AMD EPYC).", "RPBE points that settle a saddle, and its search for lower states, in the DFT code, 4 runs (65 atoms): 36 to 56 s each on one H100.", "RPBE points that settle a minimum, and its search for lower states, in the DFT code, 3 runs (65 atoms): 30 to 39 s each on one H100.", "RPBE single points that steer the search in the DFT code, 3 runs (65 atoms): 12 to 24 s each on one H100."]}